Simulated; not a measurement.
{"formula": "RuSb2", "space_group": "Pnnm", "property": "the gap in a hybrid made for molecules, with unscreened exchange at long range", "method": {"name": "a long-range corrected hybrid, starting from the crystal as relaxed in r²SCAN", "program": "dft", "settings": {"hybrid": "LC-wPBE"}, "run_in": "LC-ωPBE", "as_run": ["The DFT code calculated the crystal as relaxed in r²SCAN, with no atom moved, in LC-ωPBE, which has no exact exchange at short range and 100% at long range, on PBE."], "in_general": "CAM-B3LYP (Yanai et al., 2004) and LC-ωPBE (Vydrov and Scuseria, 2006) lack a crystal's screening. Spin–orbit coupling and zero-point motion are left out. Allowing for those, in our tests CAM-B3LYP's gaps were 1 to 3 eV too wide in semiconductors and main-group oxides, and LC-ωPBE's 4 to 5, reaching 5 and 7 with partly filled d shells. CAM-B3LYP was within about 1 eV in alkali halides and alkaline-earth fluorides. The DFT code gives the levels and the moments. Our own scripts find the band edges, taking levels between the k-mesh's points from a like hybrid of shorter range."}, "notes": ["The DFT code calculated the crystal as relaxed in r²SCAN, with no atom moved, in LC-ωPBE, which has no exact exchange at short range and 100% at long range, on PBE."], "values": {"band_gap_by_LC-ωPBE_in_eV": 4.59}, "structure": {"cell": {"a": 5.979, "b": 6.714, "c": 3.214}, "sites": [["Ru", "2a", 0, 0, 0], ["Sb", "4g", 0.1825, 0.3588, 0]], "relaxed_in": "r²SCAN", "starting_structure": "a measured one from the Crystallography Open Database"}, "notes_on_the_results": {"notes": ["Band gap (LC-ωPBE): 4.59 eV, indirect, from the zone-boundary point k = (0.5, 0.5, 0.5) to a point near k = (0, 0, 0.28). The least direct gap is 5.00 eV, at a point near k = (0, 0.3, 0.27). r²SCAN's own gap is 0.15 eV, and its least direct gap is 0.60 eV. Here k is in the reciprocal axes of the conventional cell."]}, "run_times": {"this_calculation": ["LC-ωPBE single point (6 atoms, 108 k-points): 64 s on 16 vCPUs (AMD EPYC).", "The DFT code, double-range-separated hybrid single point with band energies (6 atoms, 108 k-points, bands at 7 k-points): 45 s on 16 vCPUs (AMD EPYC).", "Together these used 29 vCPU-minutes."]}}